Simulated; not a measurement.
{"formula": "La2Mg2Ag9In", "space_group": "C222", "property": "orbital make-up of the electronic states", "method": {"name": "r²SCAN, with Löwdin's projections of the states", "program": "our DFT code", "known_error": "In our tests on 61 crystals, our DFT code and VASP agreed within 0.05 eV on a centre and 1 point on a share nine times in ten, but another choice of orbitals often changes a share by 10 to 60% of itself, and typically moves a centre by 0.1 eV, or by 0.3 for an early metal's d and 0.7 for a metal's p."}, "notes": ["Our DFT code projects the states on free atoms' orbitals, made orthogonal by Löwdin's method, and our own script averages over energy, so counts and shares are approximate.", "A shell's centre is the mean energy of the middle 80% of its filled states, over all its element's atoms, and its marks are the means around their 10% and 90% points. Its count includes its share of the bonds, so a formally empty shell has one too.", "Energies are from the Fermi level, and states are counted down to −12 eV, or −17 for La 5d, In 5s and In 5p. A shell may have gaps between its marks, so its centre is a mean and needn't be a level. Weight in a distant band can pull a mark far out, and the centre too.", "Densities of states are of both spins, and are converged to about 5%, except beside narrow peaks and in dips. Those at the Fermi level are averaged over about 0.1 eV, so beside a steep edge they take in its tail.", "The d shell of La is wide enough to take in part of the neighbours' states, so its weight in the filled states and at the Fermi level can be too high.", "The f shell of La is empty in the free atom, so its count is mixed in from other states, and its weight in the filled states and at the Fermi level depends much on the projection.", "These states are calculated without spin–orbit coupling, which would split In 5p."], "caution": "Some of these results are doubtful; see the notes after them.", "values": {"filled_shells": {"La 5d": {"electrons_per_atom": 2.5, "centre_eV": -2.23, "lower_mark_eV": -5.7, "upper_mark_eV": -0.2}, "La 4f": {"electrons_per_atom": 0.2, "centre_eV": -2.15, "lower_mark_eV": -5.6, "upper_mark_eV": -0.1}, "Ag 4d": {"electrons_per_atom": 9.8, "centre_eV": -5.08, "lower_mark_eV": -5.9, "upper_mark_eV": -4.0}, "In 5s": {"electrons_per_atom": 1.4, "centre_eV": -6.08, "lower_mark_eV": -8.0, "upper_mark_eV": -1.4}, "In 5p": {"electrons_per_atom": 2.9, "centre_eV": -2.92, "lower_mark_eV": -5.9, "upper_mark_eV": -0.5}}, "states_at_the_fermi_level_per_eV_per_atom": 0.49, "mean_states_per_eV_per_atom_in_ranges_from_the_fermi_level": {"−1.5 to 0 eV": 0.38, "−0.3 to 0 eV": 0.42, "0 to 0.3 eV": 0.47, "0 to 1.5 eV": 0.41}, "shares_at_the_fermi_level_percent": {"La 5d": 35, "In 5p": 9, "Ag 4d": 6, "La 4f": 4, "In 5s": 1, "the rest": 45}, "states_at_the_fermi_level_per_eV_per_atom_of_its_element": {"La 5d": 1.2, "La 4f": 0.14, "Ag 4d": 0.045, "In 5s": 0.074, "In 5p": 0.63}}, "structure": {"cell": {"a": 5.572, "b": 10.185, "c": 10.205}, "sites": [["La", "4k", 0.25, 0.25, 0.7531], ["Mg", "2a", 0, 0, 0], ["Mg", "2c", 0.5, 0, 0.5], ["Ag", "2b", 0, 0.5, 0], ["Ag", "4k", 0.25, 0.25, 0.058], ["Ag", "4k", 0.25, 0.25, 0.4446], ["Ag", "8l", 0.2473, 0.4432, 0.2488], ["In", "2d", 0, 0, 0.5]], "relaxed_in": "r²SCAN", "starting_structure": "a calculated one, made by putting other elements into a structure from the Materials Project or the Crystallography Open Database and relaxing it with the learned potential PET-OMat"}, "ground_state": {"method": "r²SCAN", "program": "our DFT code", "energy_above_hull_meV_per_atom": 5, "magnetic_order": "none"}, "notes_on_the_results": {"notes": ["Within 1.5 eV of the Fermi level the density of states, per eV and atom and averaged over about 0.1 eV, is highest (0.62) at the upper end of that range. Within 1.5 eV of the Fermi level it is lowest (0.26) at −1.25 eV.", "The rest of the states lies in shells that aren't named, such as most elements' outer s, or in no orbital, as between the atoms. At the Fermi level it is so large that the named shells are a poor description. Most metals' empty p shells aren't projected on, so their neighbours' counts and shares take in part of that weight."]}, "run_times": {"this_property": ["Our DFT code, r²SCAN single point with density of states (14 atoms, 196 k-points, 1,372-point k-mesh for the density of states): 95 s on 16 vCPUs (AMD EPYC)."]}}